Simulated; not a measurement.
{"property": "adsorption energy", "adsorbate": "SOCl2", "adsorbate_name": "thionyl chloride", "adsorbate_formula": "Cl2OS", "surface": "bare W(110)", "series": ["Adsorption of chlorinating gases on bare W(110), changing the gas", "Adsorption of compounds of S on bare W(110), changing the ligands", "Adsorption of SOCl2 on the close-packed faces of bare metals, changing the metal", "Adsorption of SOCl2 on the metals, nitrides and oxides that meet in selective deposition, changing the surface"], "definition": "The energy of the slab with one adsorbate, less those of the relaxed clean slab and the free adsorbate, so that a negative one means binding. It has no zero-point, thermal or spin–orbit term.", "method": "Plane-wave PAW DFT, with a dipole correction and Gaussian smearing of 0.2 eV, extrapolated to none. r²SCAN+rVV10 relaxed the slabs at a cutoff of 570 eV with a Γ-centred 3×3 mesh. rev-vdW-DF2 and vdW-DF2 each relaxed the lowest structure and its references again, with no search of its own (so a looser form may be lower in it) and with the slab scaled to its own lattice, at 510 eV (570 for vdW-DF2). The free adsorbate is in a box, at Γ with 0.01 eV of smearing. The DFT code's cutoffs are the middle of a smooth edge, and its single points have its search for lower electronic states. The slab's runs have no spin.", "slab": "The slab was cut from the bulk crystal, with 4 atomic layers. The lowest 2 are held at the bulk's places. Its cell has 64 W, and one adsorbate on one side, which is 0.88 per nm².", "search": "The learned potential PET-MAD with D3 and another learned potential proposed poses from 208 starts and 48 further moves. DFT took a few steps in 5 trials, and went on to relax 3. The search was for the whole molecule, and didn't look for its reactions, whose products may lie much lower. Starts were put in contact, so a barrier may lie between the gas and a structure here.", "known_errors": "Against 21 measured energies of atoms, CH₃, CO and NO on late transition metals, most at a higher coverage than ours, r²SCAN+rVV10 failed our check. It missed them by 0.55 eV on average (23% of their mean), always binding too strongly, and changes between like cases by 0.14 eV (38%). The other methods' errors in the energies were 20% in rev-vdW-DF2, 8% in vdW-DF2 and 8% in RPBE. For CO and NO alone r²SCAN+rVV10's error was 51%, and it put CO on another site on 4 of 5 metals where it is measured on top. None of those adsorbates had Cl or S. Against the RPA on its own structures, on Cu, Ru, Mo and TiN, r²SCAN+rVV10 bound molecules more strongly by 0.42 eV on average (44%, in 38 cases), and atoms and radicals by 0.45 eV (12%, in 17). rev-vdW-DF2 did so by 21% and 13%. In 70 random cases, two searches that were at least as thorough as this one differed by over 0.05 eV in five (by up to 1.2 eV, or about 50%), and in a sixth only one of them found a minimum with the molecule whole. So a lower structure is missed in a few per cent or more. In 25 cases, 1.3 to 2 times the area moved the energy by 0.02 eV on average (1%), and 0.19 at most. On ten metallic faces two more held layers moved CO's and O's energies by 0.06 eV on average (2%), and by 0.13 at most.", "outcome": "No start stayed whole when DFT relaxed it, even one that began with no bond to the surface, so there is no value for the whole adsorbate. The rest is for the lowest product of those starts or of the same at other sites, which needn't be the lowest that there is.", "energy_of_that_product_eV": {"r²SCAN+rVV10": -12.04, "rev-vdW-DF2": -11.06, "vdW-DF2": -9.95}, "agreement": "The 3 functionals agree on the sign. They span 2.09 eV, or 17% of r²SCAN+rVV10's value.", "in_r²SCAN+rVV10": {"geometry": {"about": "A bond here is a distance within 0.4 Å of the sum of two covalent radii, or 0.3 Å with H.", "binding": "It is split into S (bonded to the surface's W), O (bonded to the surface's W) and 2 × Cl (bonded to the surface's W). Within the adsorbate 1 S–O and 2 S–Cl bonds opened.", "bonds_to_the_surface": {"adsorbate S (which had bonds to 2 Cl and 1 O) to surface W": {"ang": [2.39, 2.41, 2.69, 2.78], "bond_index_ICOBI": [0.57, 0.55, 0.32, 0.26]}, "adsorbate O (which had bonds to 1 S) to surface W": {"ang": [2.02, 2.06, 2.07], "bond_index_ICOBI": [0.55, 0.51, 0.5]}, "adsorbate Cl (which had bonds to 1 S) to surface W": {"ang": [2.48, 2.49, 2.57, 2.57, 2.58, 2.58], "bond_index_ICOBI": [0.36, 0.35, 0.3, 0.29, 0.29, 0.29]}}, "height_of_its_lowest_O_over_the_outermost_W_ang": 1.22, "largest_move_in_the_slab_but_for_H_ang": {"W": 0.12}, "shortest_distance_to_its_periodic_images_ang": 5.09}, "rVV10's_term_within_the_whole_eV": -0.63, "bader_charges_e": {"net_on_the_adsorbate's_atoms": -3.34, "at_its_closest_bonds_before_and_after": {"adsorbate O (which had bonds to 1 S)": [-1.23, -1.17], "adsorbate Cl (which had bonds to 1 S)": [-0.27, -0.64], "adsorbate S (which had bonds to 2 Cl and 1 O)": [1.76, -0.9], "surface W": [-0.06, 0.22]}}, "dipole_of_the_free_adsorbate_debye": 1.26, "work_function_clean_and_covered_eV": [4.99, 4.72], "d_band_centre_of_the_clean_site_from_the_fermi_level_eV": {"W": 0.0}, "other_relaxed_structures": [{"binding": "It is split into S (bonded to the surface's W), O (bonded to the surface's W) and 2 × Cl (bonded to the surface's W). Within the adsorbate 1 S–O and 2 S–Cl bonds opened.", "energy_from_the_same_zero_eV": -11.45}], "structure": {"about": "In Å, from the slab's nearest atom, with z along the outward normal.", "cell_ang": [[10.951, 0.0, 0.0], [-3.65, 10.325, 0.0], [0.0, 0.0, 28.0]], "adsorbate": ["S -4.63 1.39 1.72", "O -1.29 0.95 1.22", "Cl -3.12 6.08 1.90", "Cl 2.15 4.30 1.90"], "nearest_atoms_of_the_slab": ["W 0.00 0.00 0.00", "W -0.99 2.61 0.04", "W -2.79 0.06 0.11", "W -3.71 2.73 -0.04", "W -5.55 -0.03 0.01", "W 0.81 5.23 0.02", "W -1.81 5.15 0.01", "W -4.64 5.24 0.01", "W -2.80 7.81 0.02", "W 3.67 5.20 0.02", "W 1.84 2.59 -0.01", "W -6.38 2.58 0.06", "W -1.87 1.34 -2.15", "W -5.59 7.82 -0.04", "W -4.60 1.32 -2.17"]}}, "as_the_other_functionals_relaxed_it": {"rev-vdW-DF2": {"lattice_longer_by_percent": 0.3, "bond_from_its_S_to_W_ang": 2.4}, "vdW-DF2": {"lattice_longer_by_percent": 2.7, "bond_from_its_O_to_W_ang": 2.07}}, "orbital_levels_from_the_vacuum_eV": {"about": "An empty level within 1.2 eV of the vacuum is left out.", "r²SCAN+rVV10": {"free_adsorbate": {"highest_filled": -7.91, "lowest_empty": -3.48}}}, "runs_below": "They are those on the slab with its adsorbate, and any that ran out of memory. The references' had like inputs, and are left out with their warnings. The first steps were stopped after six on purpose, which the DFT code can call a failure.", "run_times": ["relaxations with a learned potential, and not DFT (68 atoms): 40 s on one shared H100.", "search for poses with the learned potential PET-MAD-S 1.6.0 and D3 (68 atoms): 409 s on 16 vCPUs (Intel Xeon).", "r²SCAN+rVV10 first steps from several poses in the DFT code, 2 runs (68 atoms): 218 to 1,071 s each on 8 vCPUs (AMD EPYC).", "r²SCAN+rVV10 relaxation, 2 runs (68 atoms): 576 to 1,574 s each on 8 vCPUs (AMD EPYC).", "run in the DFT code that needed more memory, 2 runs: 329 to 649 s each on 8 vCPUs (AMD EPYC).", "r²SCAN+rVV10 single point (68 atoms): 446 s on 16 vCPUs (Intel Xeon).", "r²SCAN+rVV10 single point (68 atoms): 292 s on 8 vCPUs (AMD EPYC).", "rev-vdW-DF2 relaxation (68 atoms): 145 s on 8 vCPUs (AMD EPYC).", "rev-vdW-DF2 single point (68 atoms): 73 s on 8 vCPUs (AMD EPYC).", "vdW-DF2 relaxation (68 atoms): 290 s on 8 vCPUs (AMD EPYC).", "vdW-DF2 single point (68 atoms): 46 s on 16 vCPUs (AMD EPYC)."]}